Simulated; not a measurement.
{"formula": "Ag2HgGeTe2Se2", "space_group": "Fmm2", "property": "optical response and colour of a metal", "method": {"name": "r²SCAN+rVV10", "program": "dft", "known_error": "In our tests on 21 metals, its reflectance near 633 nm missed the measured one by 4 percentage points in the median, but by 19 to 28 in copper, TiN and AuAl₂, and in an earlier test by 38 in VN."}, "notes": ["The spectrum is that of independent particles, without local fields or spin–orbit coupling. The free electrons' damping isn't calculated, but taken as 0.1 eV. The transitions between bands are smeared by 0.1 eV, and their lifetimes, which would smooth peaks and dips, are left out.", "A reflectance is a flat surface's at normal incidence, and the colour is that of its mirror reflection in daylight. They and ε are means over polarisations. The film is free-standing and has that mean ε, and the sunlight is AM1.5G. The sphere is far smaller than the wavelength, and a value for a range is a mean over photon energy. The dip is the lowest clear local minimum from 390 to 750 nm, and its place is only rough.", "r²SCAN+rVV10 puts the filled d bands of Ag too high, so any transitions from them begin too low, in a true metal by some tenths of an eV.", "The remaining notes are on the crystal's structure and ground state.", "r²SCAN+rVV10 puts Cu's and Ag's filled d levels too high, so such a compound's gap is typically 0.6 to 1.1 eV too narrow, and can close."], "caution": "Some of these results are doubtful; see the notes after them.", "values": {"unscreened_plasma_energy_of_free_electrons_eV": null, "polarisation_of_plasmon_and_onset": "none, as they are those of the mean ε", "lowest_plasmon_eV": null, "interband_onset_eV": null, "reflectance_percent": {"450 nm": 30, "550 nm": 27, "633 nm": 33, "650 nm": 33}, "permittivity_at_633_nm": {"ε1": 7.5, "ε2": 7.9}, "dip_in_reflectance": {"wavelength_nm": 530, "reflectance_percent": 27}, "interband_ε2": {"0.5 eV": 3.4, "0.75 eV": 4.2, "1 eV": 5.5, "1.25 eV": 5.4, "1.5 eV": 7.4, "2 eV": 7.8, "3 eV": 5.9, "5 eV": 6.6}, "colour_CIELAB": {"L*": 60, "a*": 6, "b*": -1, "C*": 6}, "sunlight_absorbed_by_an_opaque_piece_percent": 68, "daylight_through_a_10_nm_film_percent": 53, "width_of_hyperbolic_range_eV": 0.0, "absorption_of_a_small_sphere_in_water_um2_per_um3": {"400 to 700 nm": 9.9, "700 to 1350 nm": 3.6}, "mean_interband_ε2_from_800_to_2500_nm": 5.2}, "structure": {"cell": {"a": 8.563, "b": 8.821, "c": 12.223}, "sites": [["Ag", "8b", 0.25, 0.25, 0], ["Hg", "4a", 0, 0, 0.2383], ["Ge", "4a", 0, 0, 0.7266], ["Te", "8c", 0, 0.2303, 0.8589], ["Se", "8d", 0.228, 0, 0.6128]], "relaxed_in": "r²SCAN+rVV10", "starting_structure": "a calculated one from the Open Quantum Materials Database"}, "ground_state": {"method": "r²SCAN+rVV10", "program": "dft", "energy_above_hull_meV_per_atom": 43, "magnetic_order": "none"}, "notes_on_the_results": {"notes": ["In this method it is a semimetal, whose few free carriers depend on how the Fermi level is smeared. Their plasma energy comes out about 0.2 eV (0.3 along a, 0.2 along b and 0.2 along c), which is too rough to count as a value, and the plasmon gets none either.", "Up to 8 eV, the mean ε₂ of the transitions between bands has local peaks of 7.9 at 1.8 eV, 10 at 3.7 eV and 8.3 at 5.4 eV. It is already over 1 at 0.3 eV, the lowest energy that is looked at, so no onset is given.", "At 633 nm, depending on the polarisation, it reflects 29% along a, 37% along b and 33% along c, a contrast of 8 points.", "Between 0.5 and 5 eV, a small sphere of it in water absorbs with its most prominent peak at 2.16 eV, where its cross-section for each volume is 11 μm² per μm³ and ε is 5.0 + 6.2i for the polarisation that absorbs most. By 5 eV that cross-section has risen further, to 41. The sphere's plasmon needs ε₁ near −3.5 and a small ε₂.", "From 5.99 eV to 6.76 eV, ε₁ is negative for one polarisation and positive for another. But to count as hyperbolic it has to be larger in size than ε₂ in both, and no such range is 0.05 eV wide. Within that stretch it comes nearest at 6.09 eV, where ε is −1.4 + 9.7i along a, 0.46 + 6.4i along b and 0.98 + 6.7i along c."]}, "run_times": {"this_property": ["r²SCAN+rVV10 single point with independent-particle optics (8 atoms, 245 k-points, 63 empty bands): 66 min on 4 vCPUs (AMD EPYC)."]}}